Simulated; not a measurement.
{"formula": "K3CrS3", "space_group": "C2/m", "property": "refractive index and optical absorption", "method": {"name": "r²SCAN+rVV10 by independent particles, moved to HSE06's gap, without excitons, local fields, phonons or spin–orbit coupling", "program": "dft", "known_error": "We have no test on magnets, and in our tests on 54 other crystals with direct gaps over 1.2 eV, it missed the refractive index measured below the gap by 3% on average."}, "notes": ["In a magnet one shift for all transitions is crude, and those within an ion's own shell, which colour many such crystals, are missing.", "HSE06 can open a false gap in a magnetic chalcogenide, pnictide or intermetallic compound of V, Cr, Fe, Co or Ni that is really a metal, or make a real gap far too wide: in one of our tests three times the measured one.", "The onsets share the error of HSE06's gap. In our tests on 44 magnetic insulators of 3d metals, HSE06 missed the measured gap, mostly an edge of absorption, by 0.7 eV on average, and was usually too wide.", "The remaining notes are on the crystal's structure and ground state.", "Without a U, the gap in r²SCAN+rVV10 of a compound with moments on an open d shell can be several times too narrow.", "r²SCAN+rVV10 can choose the wrong magnetic order, or give one to a crystal that really has none."], "caution": "Some of these results are doubtful; see the notes after them.", "structure": {"cell": {"a": 8.381, "b": 12.487, "c": 7.584, "beta": 101.99}, "sites": [["K", "4g", 0, 0.1773, 0], ["K", "4h", 0, 0.2612, 0.5], ["K", "4i", 0.3898, 0, 0.1401], ["Cr", "4i", 0.1587, 0, 0.641], ["S", "4i", 0.1095, 0, 0.3321], ["S", "8j", 0.2078, 0.3561, 0.2231]], "relaxed_in": "r²SCAN+rVV10", "starting_structure": "a calculated one from the Alexandria database"}, "values": {"refractive_index_at_long_wavelengths": 2.27, "electronic_permittivity": 5.14, "refractive_index_at_589_nm": 1.84, "refractive_index_at_589_nm_by_polarisation": {"at 45° from a": 1.74, "at 33° from c": 1.85, "along b": 1.92}, "birefringence_at_long_wavelengths": 0.653, "birefringence_at_589_nm": 0.179, "abbe_number": null, "onset_of_direct_absorption_at_1_per_μm_eV": 1.2, "onset_above_band_gap_eV": 0.01, "onset_of_direct_absorption_at_10_per_μm_eV": 1.25, "direct_absorption_at_589_nm_per_μm": 1.3, "efficiency_of_an_ideal_solar_cell_0.5_μm_thick_by_direct_absorption_percent": 28.1}, "ground_state": {"method": "r²SCAN+rVV10", "program": "dft", "energy_above_hull_meV_per_atom": 49, "magnetic_order": "antiferromagnetic", "kind_of_order_is_decided_in_this_method": false}, "notes_on_the_results": {"notes": ["Every transition is moved up by 0.42 eV, which makes the least direct gap 1.19 eV, as in HSE06. That is also its band gap.", "The transition across r²SCAN+rVV10's least direct gap is forbidden or nearly so: its Kane energy 2|p|²/m is under 0.01 eV. No transition at that point up to 3.0 eV higher has a mean Kane energy of 1 eV. But absorption is strong just above that gap, so the transition across the least direct gap doesn't describe the edge.", "The polarisations' onsets lie close together: their spread, from where one reaches 1 per μm to where all do, is 0.07 eV.", "Up to 8 eV, the mean ε₂, smoothed by 0.1 eV, has 5 peaks, of which the lowest in energy and the most prominent are 6.7 at 1.4 eV, 2.6 at 2.9 eV, 5.3 at 4.5 eV and 4.1 at 5.0 eV.", "Light of 589 nm lies above the direct gap, so the index there is the real part of a complex one, which we haven't tested and which can change fast with the wavelength. The mean index rises by 0.4901 from 656 to 486 nm, for an Abbe number of 1.7, which doesn't count, since the crystal absorbs at or near those wavelengths.", "Sunlight (AM1.5G) offers 40.7 mA/cm² above the band gap of 1.19 eV, of which a film 500 nm thick on a mirror, with no reflection at its front, absorbs 34.5. With only the radiative loss of a perfect absorber with that gap, a film's efficiency would be 28.1%.", "The remaining notes are on the crystal's structure and ground state.", "The magnetic order is undecided, since the lowest states are too close to rank with confidence.", "The gap depends on the order: in r²SCAN+rVV10 and on the same k-points, another state, with a net moment of 3.0 μB per formula unit, has a gap that is 0.19 eV narrower."]}, "run_times": {"this_property": ["HSE06 single point with band energies, 2 runs (28 atoms, 12 k-points, bands at 6 k-points, spin-polarised): 47 to 63 s each on 32 vCPUs (AMD EPYC).", "PBEsol+U single point, 2 runs (28 atoms, 4 k-points, spin-polarised): 6 s each on 4 vCPUs (AMD EPYC).", "PBEsol+U search for the lowest filling of the orbitals (28 atoms, 4 k-points, spin-polarised, light settings): 49 s on 4 vCPUs (AMD EPYC).", "r²SCAN+rVV10 single point with independent-particle optics (28 atoms, 54 k-points, 276 bands, k·p interpolation between the k-points, spin-polarised): 2.9 min on 16 vCPUs (Intel Xeon).", "r²SCAN+rVV10 single point with independent-particle optics (28 atoms, 54 k-points, 1 k-point for the optics, 63 empty bands, spin-polarised): 4.3 min on 16 vCPUs (Intel Xeon).", "Together these used 3.0 vCPU-hours."]}}